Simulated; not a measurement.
{"formula": "HfZrFeCo", "space_group": "F-43m", "property": "magnetocrystalline anisotropy and orbital moments", "method": {"name": "r²SCAN with spin–orbit coupling, by second variation with a local stand-in for r²SCAN's exchange–correlation kernel in the spins' response", "program": "dft", "known_error": "We haven't tested its orbital moments against measurements."}, "notes": ["Orbital moments are means over a site's atoms, within atomic spheres, in second variation, and positive where parallel to the atom's spin.", "The finest k-mesh has 729 points, with 48 empty bands and a smearing of 0.1 eV.", "The remaining notes are on the crystal's structure and ground state.", "r²SCAN puts the magnetic metals Cr, Fe and Co too low in energy beside many of their compounds, so one that has been made can seem unstable, most of all where that element is among its competing phases.", "r²SCAN can give a metal moments that are too large, or that the real one lacks, and can choose the wrong order."], "structure": {"cell": {"a": 6.352}, "sites": [["Hf", "4a", 0, 0, 0], ["Zr", "4b", 0.5, 0.5, 0.5], ["Fe", "4c", 0.25, 0.25, 0.25], ["Co", "4d", 0.75, 0.75, 0.75]], "relaxed_in": "r²SCAN", "starting_structure": "a calculated one from the Alexandria database"}, "values": {"anisotropy_constant_MJ_per_m3": null, "spin_magnetisation_T": 0.23, "orbital_moments_μB": {"spins along a": {"Hf": -0.017, "Zr": -0.021, "Fe": 0.019, "Co": 0.057}}}, "ground_state": {"method": "r²SCAN", "program": "dft", "energy_above_hull_meV_per_atom": 53, "magnetic_order": "ferromagnetic"}, "repeats": [{"of": "magnetocrystalline anisotropy", "report": ["Where the record gives no value, any figure that this repeat has for it isn't a value either.", "The crystal and its order are cubic, so there is no anisotropy of second order to repeat."]}], "notes_on_the_results": {"notes": ["Spin–orbit coupling is added to the collinear state by second variation. In r²SCAN the spin moments within atomic spheres are Hf −0.31, Zr −0.33, Fe 1.34, Co 1.33 μB.", "The crystal and its order are cubic, so to second order in the coupling no direction is favoured. The fourth-order constant that is left isn't calculated. In a metal it is usually some hundredths of a MJ/m³, but can be much more where an atom has a large orbital moment."]}, "run_times": {"this_property": ["r²SCAN single point with force-theorem magnetic anisotropy (4 atoms, 9×9×9 k-mesh, spin-polarised): 40 s on 4 vCPUs (AMD EPYC)."]}}